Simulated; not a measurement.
{"formula": "ZnSnO2", "space_group": "C2/m", "property": "refractive index and optical absorption", "method": {"name": "r²SCAN by independent particles, moved to HSE06's gap, without excitons, local fields, phonons or spin–orbit coupling", "program": "dft", "known_error": "In our tests on 54 crystals with direct gaps over 1.2 eV, it missed the refractive index measured below the gap by 3% on average, while Abbe numbers were about a quarter too high, and absorption near the edge was often only half the measured."}, "notes": ["The onsets share the error of HSE06's gap. In our tests on 31 oxides and halides of Zn, Cd, Ga, In, Ge, Sn or Sb, HSE06's gap was nearly always narrower than the measured one, by 0.55 eV on average.", "Coordinates of k are in the reciprocal axes of the conventional cell.", "The remaining notes are on the crystal's structure and ground state.", "The gap of an oxide of Zn, Cd, In or tetravalent Sn in r²SCAN is often half the real one."], "caution": "Some of these results are doubtful; see the notes after them.", "values": {"refractive_index_at_long_wavelengths": 2.37, "electronic_permittivity": 5.61, "refractive_index_at_589_nm": 2.6, "refractive_index_at_589_nm_by_polarisation": {"at 5° from a": 2.48, "at 3° from b": 2.65, "nearly perpendicular to the ab plane": 2.65}, "birefringence_at_long_wavelengths": 0.113, "birefringence_at_589_nm": 0.173, "abbe_number": null, "onset_of_direct_absorption_at_1_per_μm_eV": 2.84, "onset_above_band_gap_eV": 0.44, "onset_of_direct_absorption_at_10_per_μm_eV": 3.08, "direct_absorption_at_589_nm_per_μm": 0, "efficiency_of_an_ideal_solar_cell_0.5_μm_thick_by_direct_absorption_percent": 5.4}, "structure": {"cell": {"a": 16.065, "b": 3.383, "c": 11.895, "beta": 130.9}, "sites": [["Zn", "4i", 0.0848, 0, 0.1935], ["Zn", "4i", 0.1843, 0, 0.5887], ["Sn", "4i", 0.3209, 0, 0.9442], ["Sn", "4i", 0.4839, 0, 0.3318], ["O", "4i", 0.0752, 0, 0.976], ["O", "4i", 0.0879, 0, 0.3661], ["O", "4i", 0.3351, 0, 0.7736], ["O", "4i", 0.392, 0, 0.4347]], "relaxed_in": "r²SCAN", "starting_structure": "a calculated one from the Alexandria database"}, "ground_state": {"method": "r²SCAN", "program": "dft", "energy_above_hull_meV_per_atom": 128, "magnetic_order": "none"}, "notes_on_the_results": {"notes": ["Every transition is moved up by 0.58 eV, which makes the least direct gap 2.81 eV, as in HSE06. The band gap in HSE06 is 2.40 eV, and without phonons nothing is absorbed between the two.", "The transition across r²SCAN's least direct gap, at a point near k = (0.63, 0, 0.08), is weak: its Kane energy 2|p|²/m is 0.59 eV, as a mean over polarisations. The first transition at that point whose mean Kane energy is 1 eV or more lies 0.38 eV higher.", "Some polarisation reaches 1 per μm at 2.81 eV, and at 3.05 eV all of them do, a spread of 0.23 eV. The first polarisation lies at 55° from c and the last along b, 90° apart.", "Up to 10 eV, the mean ε₂, smoothed, has peaks of 8.7 at 3.9 eV, 6.0 at 4.7 eV and 3.8 at 7.0 eV.", "The mean index rises by 0.2506 from 656 to 486 nm, for an Abbe number of 6.4, which doesn't count, since with phonons the crystal would absorb some of that light across its indirect gap.", "Sunlight (AM1.5G) offers 7.5 mA/cm² above the band gap of 2.40 eV, of which a film 500 nm thick on a mirror, with no reflection at its front, absorbs 2.8 by direct transitions. With only the radiative loss of a perfect absorber with that gap, a film's efficiency would be 5.4%. With so indirect a gap a real film also absorbs with a phonon's help, as silicon does, and could be far more efficient.", "The remaining notes are on the crystal's structure and ground state.", "The crystal's relaxation began in space group P-1 with 16 atoms in the primitive cell, and ended within 0.03 Å of the higher symmetry of space group C2/m.", "Learned potentials relaxed some other structures of this formula and put them higher, and DFT didn't calculate them, so one may still be lower."]}, "run_times": {"this_property": ["HSE06 single point with band energies (16 atoms, 48 k-points, bands at 7 k-points): 38 s on 16 vCPUs (AMD EPYC).", "r²SCAN single point with independent-particle optics, 2 runs (16 atoms, 81 k-points): 16 s (1 k-point for the optics, 24 empty bands) and 5.1 min (52 empty bands) on 16 vCPUs (AMD EPYC).", "Together these used 95 vCPU-minutes."]}}